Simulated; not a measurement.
{"material": "amorphous As₂₅Se₇₀S₅", "family": "selector and phase-change alloys", "design": {"base": "Se", "second": "As", "second_percent": 25, "third": "S", "third_percent": 5, "fourth": null, "fourth_percent": 0}, "nominal_atomic_percent": {"As": 25.0, "S": 5.0, "Se": 70.0}, "method": "One cell of this glass, which learned potentials quenched from the melt and DFT then relaxed. One cell's values scatter about the glass's. The melts were cooled under a load, which was chosen to bring six trial glasses near their measured densities. So fast a quench leaves more disorder than a real glass has, and the composition may really crystallise or unmix. VASP then calculated the cells in r²SCAN+rVV10 at one k-point, without spin. A cell counts as relaxed if no force is over 0.15 eV/Å. A learned potential proposes how the ions follow a strain or a field, and directions in which it slides are pinned. That can leave one cell's modulus a fifth too high. The moduli are Voigt's averages, an upper bound. Neighbours are counted within 0.4 Å of the sum of their covalent radii but not across four-membered rings, and their means are over the atoms. The mean bond length averages each kind of bond's median. The formation energy is from the elements' crystals and molecules, whose runs had their own cutoff and k-meshes, with no correction. The electrons' responses are plain r²SCAN's. The spectrum is of independent electrons on a finer mesh, with the empty bands raised by HSE06's shift. Tauc's line is fitted where α is 100,000 to 400,000 per cm. The index is at 1550 nm, from that spectrum alone. The index leaves out the defects' absorption, below the Tauc gap or under 0.25 eV in r²SCAN. A nearly gapless cell's index can be a fifth from the others'.", "check_against_measurements": {"summary": "Against measurements on chalcogenide films and glasses, this method's mean error, and its root-mean-square error in a change, were: density 3% low and 4% (32 cases, and 1 with no value); Young's modulus 14% low and 20% (32 cases); index 7% high and 11% (18 cases); dielectric constant κ 4% high and 24% (8 cases, and 2 with no value); Tauc gap 22% low and 29% (27 cases). Over amorphous materials of all sorts, they were 1% high and 2% for 50 bond lengths, and 1% high and 13% for 53 coordination numbers. Between like materials the Tauc gap did no better than predicting no change. There were too few cases to judge dielectric constant κ. No formation energy or thermal conductivity was compared.", "properties": {"density": {"bar": "met", "least_change_taken_as_resolved": "10%"}, "Young's modulus": {"bar": "missed, with an error in a change of 20%, against a bar of 13% and 44% for predicting no change", "least_change_taken_as_resolved": "22%"}, "refractive index": {"bar": "missed, with an error in a change of 11%, against a bar of 3.5% and 22% for predicting no change", "least_change_taken_as_resolved": "13%"}, "mean bond length": {"bar": "missed, with an error in a change of 2.7% among films, against a bar of 2% and 22% for predicting no change", "least_change_taken_as_resolved": "4%"}, "mean coordination number": {"bar": "missed, with an error in a change of 13% (15% among films), against a bar of 10% and 69% for predicting no change", "least_change_taken_as_resolved": "17%"}}, "failed": {"Tauc gap, between like materials": "an error in a change of 29%, against a bar of 9% and 24% for predicting no change"}}, "atoms_in_the_cell": {"As": 26, "S": 5, "Se": 72}, "density_g_per_cm3": 4.308, "youngs_modulus_gpa": 15.955, "mean_coordination": 2.252, "mean_bond_length_angstrom": 2.388, "formation_energy_ev_per_atom": 0.01, "static_dielectric_constant": 10.593, "refractive_index": 2.86, "tauc_gap_ev": 1.419, "bulk_modulus_gpa": 13.647, "shear_modulus_gpa": 6.112, "electronic_dielectric_constant": 8.048, "hse06_gap_between_levels_at_gamma_ev": 1.133, "failures": [], "structure_from_the_learned_potential": {"cubic_cell_side_angstrom": 14.366, "positions_angstrom": {"As": [[8.001, 2.109, 11.692], [0.018, 3.668, 4.161], [1.694, 3.431, 8.504], [7.869, 12.971, 0.151], [7.279, 9.278, 13.717], [6.872, 9.788, 3.171], [0.372, 11.534, 6.747], [14.241, 12.48, 0.344], [0.391, 0.489, 5.335], [8.318, 11.033, 8.928], [5.274, 12.235, 9.435], [3.43, 2.132, 5.631], [12.294, 0.478, 11.854], [8.62, 4.406, 8.87], [2.991, 9.411, 10.052], [8.496, 0.125, 7.847], [8.555, 7.353, 10.862], [8.763, 3.209, 5.732], [13.052, 4.332, 10.285], [5.91, 1.657, 0.266], [1.573, 5.249, 1.846], [0.35, 7.815, 0.239], [14.144, 11.299, 3.522], [1.587, 1.648, 11.303], [11.709, 3.834, 2.012], [4.402, 4.957, 3.711]], "S": [[13.517, 2.314, 5.763], [2.354, 2.028, 3.762], [10.231, 2.184, 2.622], [1.933, 10.662, 3.72], [9.895, 10.575, 12.268]], "Se": [[1.441, 12.148, 8.834], [13.916, 11.678, 10.188], [6.229, 14.133, 6.773], [0.033, 13.482, 2.525], [2.251, 12.069, 14.261], [10.941, 8.357, 1.757], [0.907, 5.532, 13.92], [12.929, 2.43, 13.114], [2.882, 14.01, 11.518], [10.366, 14.193, 13.113], [9.88, 1.105, 6.146], [0.092, 10.17, 11.901], [6.859, 0.044, 1.765], [9.337, 11.79, 1.738], [9.117, 9.715, 4.162], [3.543, 8.559, 13.682], [11.405, 6.02, 9.657], [4.27, 0.053, 9.604], [4.709, 8.899, 8.443], [1.244, 7.559, 2.47], [9.375, 2.308, 13.571], [5.492, 8.587, 4.733], [0.762, 1.611, 13.559], [10.094, 4.815, 6.974], [9.299, 7.7, 5.368], [2.346, 8.2, 5.799], [3.831, 3.816, 9.587], [9.172, 5.253, 2.731], [4.254, 11.051, 11.295], [0.164, 7.377, 5.851], [6.258, 6.41, 4.342], [3.427, 13.312, 1.464], [2.255, 12.211, 5.318], [6.815, 8.969, 11.344], [13.213, 13.39, 6.555], [6.098, 11.292, 14.327], [5.99, 11.889, 3.902], [3.61, 7.046, 7.481], [0.489, 5.424, 9.106], [11.543, 0.361, 2.802], [3.071, 3.482, 11.79], [13.784, 2.49, 2.132], [2.464, 4.293, 6.44], [11.915, 9.717, 7.01], [5.569, 7.789, 0.213], [10.978, 1.506, 10.122], [5.939, 11.875, 6.299], [3.241, 7.512, 11.615], [13.531, 10.386, 1.355], [11.438, 11.874, 13.075], [12.445, 6.926, 0.463], [6.64, 4.146, 11.905], [9.521, 12.42, 7.329], [9.877, 13.244, 3.517], [12.681, 2.455, 8.818], [6.186, 0.679, 12.486], [6.111, 3.257, 3.492], [12.263, 4.997, 4.048], [14.162, 7.856, 11.403], [3.935, 5.15, 1.367], [11.963, 7.007, 11.77], [13.584, 8.281, 7.797], [9.89, 8.576, 7.463], [7.343, 6.456, 8.999], [3.56, 1.16, 0.672], [2.147, 0.544, 7.024], [7.457, 3.973, 1.697], [8.323, 5.611, 12.577], [10.376, 10.463, 10.114], [7.01, 3.262, 7.422], [7.421, 12.708, 10.436], [9.027, 7.189, 1.257]]}}, "structure_relaxed_by_dft": {"cubic_cell_side_angstrom": 14.429, "positions_angstrom": {"As": [[7.986, 2.45, 11.699], [14.383, 3.902, 4.27], [1.831, 3.318, 8.936], [7.875, 12.816, 13.823], [7.443, 9.137, 13.424], [6.795, 9.804, 3.265], [0.11, 11.867, 7.025], [14.407, 12.496, 0.316], [0.147, 0.689, 5.415], [8.255, 11.086, 8.962], [5.043, 12.295, 9.331], [3.318, 2.185, 5.736], [12.402, 0.436, 12.271], [8.716, 4.292, 8.771], [2.91, 9.474, 9.958], [8.482, 0.121, 7.724], [8.614, 7.424, 10.485], [8.82, 3.14, 5.591], [12.938, 4.201, 10.446], [5.996, 1.491, 0.25], [1.578, 5.448, 1.882], [0.139, 7.909, 0.195], [13.996, 11.638, 3.579], [1.863, 1.665, 11.723], [11.676, 3.928, 2.04], [4.359, 5.133, 3.867]], "S": [[13.403, 2.558, 5.819], [2.173, 2.359, 3.882], [10.33, 2.129, 2.759], [1.526, 10.66, 4.107], [10.368, 10.118, 11.925]], "Se": [[1.192, 12.482, 9.119], [13.787, 11.864, 10.456], [6.174, 14.31, 6.718], [0.334, 13.624, 2.39], [2.309, 11.923, 14.175], [10.911, 8.218, 1.755], [0.978, 5.715, 13.976], [13.315, 2.433, 13.25], [3.076, 14.011, 11.75], [10.332, 0.34, 13.529], [9.752, 0.913, 5.838], [14.338, 10.215, 12.025], [7.35, 14.227, 1.273], [9.565, 11.633, 0.85], [9.057, 9.99, 4.199], [3.718, 8.6, 13.618], [11.554, 5.964, 9.419], [4.161, 0.091, 9.679], [4.626, 9.041, 8.309], [1.078, 7.764, 2.409], [9.495, 2.516, 13.604], [5.563, 8.651, 4.983], [0.96, 1.479, 13.939], [10.229, 4.64, 6.915], [9.513, 7.941, 5.266], [2.281, 7.773, 5.752], [3.987, 3.813, 9.96], [9.106, 5.124, 2.955], [4.198, 11.072, 11.235], [0.161, 6.973, 6.308], [6.299, 6.482, 4.467], [3.656, 12.896, 1.387], [1.988, 12.324, 5.542], [6.807, 8.934, 11.096], [13.057, 13.755, 6.756], [6.215, 11.084, 14.169], [6.081, 12.022, 3.836], [3.69, 7.016, 7.536], [0.63, 5.21, 9.83], [11.774, 0.437, 2.597], [3.387, 3.471, 12.228], [13.858, 2.791, 2.202], [2.521, 4.253, 6.839], [12.189, 9.852, 6.915], [5.744, 7.655, 14.321], [11.233, 1.306, 10.343], [5.774, 12.076, 6.226], [3.087, 7.621, 11.583], [13.513, 10.529, 1.488], [11.276, 11.219, 13.551], [12.357, 6.847, 0.365], [6.861, 4.492, 12.429], [9.389, 12.401, 7.224], [10.518, 12.997, 2.918], [12.946, 2.22, 9.048], [6.254, 0.889, 12.361], [5.956, 3.282, 3.661], [12.085, 5.144, 4.033], [14.151, 7.876, 11.41], [3.973, 5.406, 1.514], [11.968, 6.943, 11.574], [13.77, 8.454, 7.93], [10.119, 8.758, 7.368], [7.316, 6.266, 8.857], [3.769, 0.775, 0.976], [1.95, 0.655, 7.07], [7.322, 3.926, 1.883], [8.747, 5.884, 12.396], [10.394, 11.345, 10.053], [7.093, 3.167, 7.316], [7.212, 12.814, 10.262], [8.929, 7.12, 1.517]]}}, "run_times": ["melt and quench on a learned NEP in LAMMPS, and an anneal on PET-MAD-S 1.6, 6 runs (97 to 103 atoms): 1,001 to 1,097 s each on 4 vCPUs (AMD EPYC).", "r²SCAN+rVV10 relaxation in VASP, 6 runs (97 to 103 atoms): 524 to 3,415 s each on 16 vCPUs (AMD EPYC, Intel Xeon).", "r²SCAN response to a field in VASP, 3 runs (97 to 103 atoms): 1,713 to 5,570 s each on 16 vCPUs (AMD EPYC, Intel Xeon).", "r²SCAN+rVV10 force constants in VASP, 3 runs (97 to 103 atoms): 441 to 1,186 s each on 16 vCPUs (AMD EPYC).", "r²SCAN+rVV10 elastic constants in VASP, 6 runs (97 to 103 atoms): 703 to 2,209 s each on 16 vCPUs (AMD EPYC, Intel Xeon).", "HSE06 levels in VASP, 4 runs (97 to 103 atoms): 196 to 331 s each on 16 vCPUs (AMD EPYC, Intel Xeon).", "r²SCAN optical spectrum in VASP, 4 runs (97 to 103 atoms): 362 to 1,007 s each on 16 vCPUs (AMD EPYC, Intel Xeon).", "r²SCAN response to a field in VASP, with no result: 171 s on 16 vCPUs (AMD EPYC)."]}